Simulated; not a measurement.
{"property": "hyperfine couplings of a paramagnetic defect, as ESR and ENDOR would see them", "host": "hexagonal La₂O₃", "formula": "La2O3", "defect": "N on a site of O next to N on a site of O", "symbol": "N_O–N_O", "charge": 3, "spin_S": "1/2", "lies_on": "site 2 of O's 2 kinds (4 La at a mean 2.39 Å in the crystal) and site 2 of O's 2 kinds (4 La at a mean 2.39 Å in the crystal)", "method": "Every coupling is calculated by DFT, and not measured, in the plane-wave PAW program VASP 6.6.1 (a patched build), with the tensors as in Szász, Hornos, Marsman and Gali (Phys. Rev. B 88, 075202). Each is under its method's name: the screened hybrid HSE06; DD-PBE0, an unscreened hybrid with a share of 1/ε∞ = 0.225 of exact exchange (with ε∞ from r²SCAN in our DFT code); the meta-GGA r²SCAN; or the GGA PBEsol. With less exact exchange a trapped carrier tends to spread further. The cell has 120 sites, on r²SCAN's lattice from our DFT code, with the Γ point alone, a cutoff of 400 eV and the PAW files La_GW, N and O. The starting structure and the spin came from an earlier search over sites, shapes and spins, in r²SCAN and HSE06 in our DFT code. HSE06 relaxed it at that spin, aiming at forces under 0.05 eV/Å. Each method was then made self-consistent at that one structure and spin, from HSE06's orbitals. The contact term includes VASP's perturbative term for the core's polarisation at N and O, which VASP finds with a GGA's potential in every method. It leaves out the frozen core's polarisation at La. No quadrupole coupling is given for La, as the field gradient there depends too much on the PAW file or on spin–orbit coupling. The calculation is scalar-relativistic, with no spin–orbit coupling, and so has no g shift and no orbital term. It has no vibrations either. Nuclear spins, moments and abundances are from EasySpin's table, after Stone (IAEA INDC(NDS)-0658 and 0650).", "lab_check": "For nuclei other than transition-metal guests' own, the method passed its check against 73 measured couplings of 45 centres: HSE06's median error in a coupling's size was 7%, with 65 within 30%. DD-PBE0's was 7%, r²SCAN's 10% and PBEsol's 19%. HSE06's median error in 16 measured quadrupole couplings' sizes was 8%, and 58 of 71 centres had the point group of their source's model. Signs weren't checked, and many of the measured values were read from abstracts or from others' tables. Another 8 measured centres have no finished calculation.", "known_error": "In tests in HSE06 on a few centres, the largest coupling of the atom with the most spin changed by up to 7% in a cell twice as large (5 centres, in SiC, AlN, Si₃N₄ and HfO₂), by up to 3% with a higher cutoff and finer grids (9 centres), and by under 1% when relaxed further (10). In the first two of those tests, weaker couplings changed by up to 11% and 6%. All of those were at the Γ point. For five more centres in smaller cells of InGaZnO₄, In₂O₃ and ZnO, three of them at a mean-value point, the higher cutoff and finer grids changed none by over 4%. In narrower gaps the spin reaches further, and the errors are larger: for Se⁺ in Si, in PBEsol, 512 sites on a mesh changed the nearest Si's coupling by about 20%, and a weaker one by over a factor of two. Each PAW file was tested on a few small radicals or free ions, against all-electron X2C in PySCF in the same functional, with the coupling's operator by our own code. Each isotope below has VASP's error in a for the worst test with s-like spin, and for the worst with pure p or d spin, whose a comes from polarisation alone, where there was such a test. Those errors are percentages of the all-electron HSE06 value, and a positive one lies on the side away from zero. With p or d spin, much of r²SCAN's and PBEsol's difference from HSE06 in a is this error in the core's treatment, so b and the atoms' spins compare the functionals more fairly. The field gradients weren't tested in that way. Quadrupole couplings of B, Zn, Ga, Ge and In may be somewhat off. Searching 61 defects again, with three times the random moves, found a lower state at 7 of their 183 stable charges (4%).", "definitions": "Couplings are for H = S·A·I, with the state's whole spin S, and include the sign of the isotope's magnetic moment. The isotropic part a is the contact term. The axial part b is half of the dipolar principal value of largest size, so an axial tensor has a + 2b along its axis and a − b across it. At g = 2, 28.0 MHz splits a line by 1 mT. Vzz is the electric field gradient's principal value of largest size, and η is |Vxx − Vyy|/|Vzz|. In the methods other than HSE06, b and Vzz are from the principal values whose axes lie nearest to HSE06's. An atom's spin is the net spin, in electrons, of all the space that is nearer to it than to any other atom, so a vacancy's is shared among its neighbours. The parts by angular momentum are those within its PAW sphere, which misses much of a diffuse orbital and can take in some of a neighbour's. Places are in Å from the defect's middle. They and the axes are in the Cartesian frame of the primitive cell below. A small v is a vacancy.", "structure_in_HSE06": {"in_words": "One N lies 0.87 Å from a 4-fold site of O, with 1 N at 1.18 Å, 4 La at 2.58 to 2.99 Å and 4 O at 2.87 to 3.29 Å. One N lies 0.85 Å from a 4-fold site of O, with 1 N at 1.18 Å, 4 La at 2.58 to 2.99 Å and 4 O at 2.86 to 3.29 Å. Those two atoms are 1.18 Å apart. Of the host's other atoms, these have drawn together: La–O from 3.68 to 3.04 Å and O–La from 3.68 to 3.04 Å.", "atoms_as_element_x_y_z_spin": ["N -0.42 -0.27 -0.32 0.41", "N 0.42 0.27 0.32 0.41", "La -1.23 -0.72 2.08 0.04", "La 1.22 0.72 -2.09 0.04", "O 2.91 -0.46 -0.90 0.01", "O -1.05 -2.78 0.90 0.01", "O -2.91 0.46 0.90 0.01", "O 1.04 2.78 -0.91 0.01", "La 0.99 2.92 1.54 0.00", "La -1.00 -2.92 -1.55 0.00", "La 3.01 -0.57 1.55 0.00", "La -3.01 0.57 -1.56 0.00", "O 1.00 -1.58 2.94 0.01", "O -1.01 1.57 -2.94 0.01", "O -0.93 1.65 2.98 0.01", "O 0.92 -1.65 -2.99 0.01", "O 2.69 1.59 2.83 0.00", "O -2.70 -1.59 -2.83 0.00"]}, "spin_on_all_atoms_by_element": {"HSE06": {"La": 0.07, "N": 0.83, "O": 0.1}, "DD-PBE0": {"La": 0.07, "N": 0.83, "O": 0.1}, "r²SCAN": {"La": 0.09, "N": 0.8, "O": 0.11}, "PBEsol": {"La": 0.11, "N": 0.76, "O": 0.13}}, "isotopes": {"¹⁴N": {"I": "1", "γ/2π_MHz/T": 3.078, "Q_barn": 0.02044, "natural_abundance_percent": 99.632, "tests_on_radicals": {"with s-like spin": {"all_electron_a_in_HSE06_MHz": 127, "VASP's_error_percent": {"HSE06": 2, "r²SCAN": 13, "PBEsol": 5}}, "with pure p spin": {"all_electron_a_in_HSE06_MHz": 26.2, "VASP's_error_percent": {"HSE06": 6, "r²SCAN": 67, "PBEsol": 22}}, "VASP's_error_in_b_in_HSE06_percent": 3}}, "¹³⁹La": {"I": "7/2", "γ/2π_MHz/T": 6.061, "Q_barn": 0.2, "natural_abundance_percent": 99.91, "tests_on_radicals": {"with pure d spin": "none", "with s-like spin": {"all_electron_a_in_HSE06_MHz": 2920, "VASP's_error_percent": {"HSE06": -8, "r²SCAN": -11, "PBEsol": -17}}, "VASP's_error_in_b_in_HSE06_percent": -2}}, "¹⁷O": {"I": "5/2", "γ/2π_MHz/T": -5.774, "Q_barn": -0.0256, "natural_abundance_percent": 0.038, "tests_on_radicals": {"with s-like spin": {"all_electron_a_in_HSE06_MHz": -275, "VASP's_error_percent": {"HSE06": 3, "r²SCAN": 15, "PBEsol": 6}}, "with pure p spin": {"all_electron_a_in_HSE06_MHz": -58.8, "VASP's_error_percent": {"HSE06": 5, "r²SCAN": 69, "PBEsol": 19}}, "VASP's_error_in_b_in_HSE06_percent": 2}}}, "about_the_shells": "No symmetry was imposed on the runs. The approximate point group has those of the crystal's operations that keep the nearby atoms within 0.07 Å (0.2 Å in a flexible network, if its bonds match), and the main spins and their couplings within 15%, in HSE06 or on a mesh if one was run. Spins and tensors are averaged over it, since the supercell and its k-point often have less symmetry than the defect. Where they split like nuclei by more than that, the group found is too low. A shell is the nuclei of one element that lie about as far from the defect's middle and whose principal values match within about 5% of the largest, by symmetry or by chance. Its values are their mean, and its place, neighbours and axis are those of one of them. Only the defect's own atoms, those with the most spin and the most strongly coupled are given, and none that lies nearly as close to the defect's image in the next cell. The values are for one frozen structure, whose spin can be gathered on fewer atoms than ESR finds. A real centre that hops or tunnels between like distortions shows their average, and one on another of the host's sites may differ.", "approximate_point_group": "Ci", "shells": [{"nucleus": "¹⁴N", "count": 2, "role": "the defect's own and the one with the most spin in HSE06", "place_Å": "-0.42 -0.27 -0.32", "neighbours": "1 N at 1.18 Å and 4 La at 2.58 to 2.99 Å", "spin_on_each_atom": {"HSE06": 0.415, "DD-PBE0": 0.413, "r²SCAN": 0.401, "PBEsol": 0.379}, "spin_in_its_sphere_in_HSE06": {"s": 0.007, "p": 0.253}, "isotropic_a_MHz": {"HSE06": 6.43, "DD-PBE0": 5.78, "r²SCAN": 13.7, "PBEsol": 1.66}, "core's_part_of_a_in_HSE06_MHz": -21.7, "axial_b_MHz": {"HSE06": 22.6, "DD-PBE0": 22.5, "r²SCAN": 22.1, "PBEsol": 19.5}, "principal_values_in_HSE06_MHz": [51.7, -16.5, -15.9], "axis_of_b_in_HSE06": "-0.49 -0.27 0.82", "quadrupole_coupling_eQVzz/h_MHz": {"HSE06": 5.03, "DD-PBE0": 5.0, "r²SCAN": 4.88, "PBEsol": 4.49}, "η_in_HSE06": 0.01}, {"nucleus": "¹³⁹La", "count": 2, "place_Å": "-1.23 -0.72 2.08", "from_the_nearest_atom_with_the_most_spin_Å": 2.58, "neighbours": "6 O at 2.35 to 3.04 Å and 2 N at 2.58 to 2.61 Å", "spin_on_each_atom": {"HSE06": 0.035, "DD-PBE0": 0.036, "r²SCAN": 0.041, "PBEsol": 0.05}, "spin_in_its_sphere_in_HSE06": {"p": 0.002, "d": 0.014, "f": 0.011}, "isotropic_a_MHz": {"HSE06": -42.5, "DD-PBE0": -42.0, "r²SCAN": -31.5, "PBEsol": -30.0}, "axial_b_MHz": {"HSE06": 8.66, "DD-PBE0": 8.69, "r²SCAN": 8.55, "PBEsol": 8.76}, "principal_values_in_HSE06_MHz": [-52.3, -50.0, -25.2], "axis_of_b_in_HSE06": "0.76 0.49 0.43"}, {"nucleus": "¹⁷O", "count": 2, "place_Å": "-1.05 -2.78 0.90", "from_the_nearest_atom_with_the_most_spin_Å": 2.87, "neighbours": "4 La at 2.38 to 2.46 Å", "spin_on_each_atom": {"HSE06": 0.013, "DD-PBE0": 0.013, "r²SCAN": 0.014, "PBEsol": 0.016}, "spin_in_its_sphere_in_HSE06": {"p": 0.009}, "isotropic_a_MHz": {"HSE06": -3.26, "DD-PBE0": -3.19, "r²SCAN": -3.97, "PBEsol": -2.64}, "core's_part_of_a_in_HSE06_MHz": 1.49, "axial_b_MHz": {"HSE06": -2.01, "DD-PBE0": -2.04, "r²SCAN": -2.21, "PBEsol": -2.24}, "principal_values_in_HSE06_MHz": [-7.28, -1.33, -1.16], "axis_of_b_in_HSE06": "0.06 0.77 -0.63", "quadrupole_coupling_eQVzz/h_MHz": {"HSE06": -0.56, "DD-PBE0": -0.56, "r²SCAN": -0.56, "PBEsol": -0.57}, "η_in_HSE06": 0.67}, {"nucleus": "¹⁷O", "count": 2, "place_Å": "2.91 -0.46 -0.90", "from_the_nearest_atom_with_the_most_spin_Å": 2.86, "neighbours": "4 La at 2.37 to 2.45 Å", "spin_on_each_atom": {"HSE06": 0.012, "DD-PBE0": 0.012, "r²SCAN": 0.013, "PBEsol": 0.014}, "spin_in_its_sphere_in_HSE06": {"p": 0.008}, "isotropic_a_MHz": {"HSE06": -3.01, "DD-PBE0": -2.96, "r²SCAN": -3.66, "PBEsol": -2.45}, "core's_part_of_a_in_HSE06_MHz": 1.33, "axial_b_MHz": {"HSE06": -1.83, "DD-PBE0": -1.85, "r²SCAN": -2.01, "PBEsol": -2.01}, "principal_values_in_HSE06_MHz": [-6.68, -1.27, -1.09], "axis_of_b_in_HSE06": "0.69 -0.36 -0.63", "quadrupole_coupling_eQVzz/h_MHz": {"HSE06": -0.52, "DD-PBE0": -0.53, "r²SCAN": -0.52, "PBEsol": -0.53}, "η_in_HSE06": 0.68}, {"nucleus": "¹⁷O", "count": 4, "place_Å": "0.92 -1.65 -2.99", "from_the_nearest_atom_with_the_most_spin_Å": 3.29, "neighbours": "6 La at 2.55 to 2.92 Å", "spin_on_each_atom": {"HSE06": 0.009, "DD-PBE0": 0.01, "r²SCAN": 0.011, "PBEsol": 0.012}, "spin_in_its_sphere_in_HSE06": {"p": 0.006}, "isotropic_a_MHz": {"HSE06": -1.59, "DD-PBE0": -1.54, "r²SCAN": -2.21, "PBEsol": -1.16}, "core's_part_of_a_in_HSE06_MHz": 1.09, "axial_b_MHz": {"HSE06": -1.43, "DD-PBE0": -1.46, "r²SCAN": -1.63, "PBEsol": -1.63}, "principal_values_in_HSE06_MHz": [-4.46, -0.23, -0.09], "axis_of_b_in_HSE06": "-0.58 0.11 0.81", "quadrupole_coupling_eQVzz/h_MHz": {"HSE06": -0.91, "DD-PBE0": -0.91, "r²SCAN": -0.89, "PBEsol": -0.84}, "η_in_HSE06": 0.46}, {"nucleus": "¹³⁹La", "count": 2, "place_Å": "0.99 2.92 1.54", "from_the_nearest_atom_with_the_most_spin_Å": 2.98, "neighbours": "6 O at 2.34 to 2.71 Å and 1 N at 2.98 Å", "spin_on_each_atom": {"HSE06": 0.0, "DD-PBE0": 0.0, "r²SCAN": 0.001, "PBEsol": 0.002}, "isotropic_a_MHz": {"HSE06": -3.69, "DD-PBE0": -3.56, "r²SCAN": -4.78, "PBEsol": -1.87}, "axial_b_MHz": {"HSE06": 0.24, "DD-PBE0": 0.24, "r²SCAN": 0.32, "PBEsol": 0.2}, "principal_values_in_HSE06_MHz": [-4.15, -3.7, -3.21]}, {"nucleus": "¹³⁹La", "count": 2, "place_Å": "3.01 -0.57 1.55", "from_the_nearest_atom_with_the_most_spin_Å": 2.99, "neighbours": "6 O at 2.34 to 2.64 Å and 1 N at 2.99 Å", "spin_on_each_atom": {"HSE06": 0.0, "DD-PBE0": 0.0, "r²SCAN": 0.0, "PBEsol": 0.002}, "isotropic_a_MHz": {"HSE06": -3.43, "DD-PBE0": -3.31, "r²SCAN": -4.45, "PBEsol": -1.68}, "axial_b_MHz": {"HSE06": -0.24, "DD-PBE0": -0.24, "r²SCAN": -0.43, "PBEsol": -0.2}, "principal_values_in_HSE06_MHz": [-3.91, -3.39, -3.0]}, {"nucleus": "¹⁷O", "count": 2, "place_Å": "3.05 1.80 -3.10", "from_the_nearest_atom_with_the_most_spin_Å": 4.58, "neighbours": "6 La at 2.35 to 2.87 Å", "spin_on_each_atom": {"HSE06": 0.003, "DD-PBE0": 0.003, "r²SCAN": 0.004, "PBEsol": 0.004}, "spin_in_its_sphere_in_HSE06": {"p": 0.003}, "isotropic_a_MHz": {"HSE06": -0.84, "DD-PBE0": -0.84, "r²SCAN": -1.0, "PBEsol": -0.89}, "core's_part_of_a_in_HSE06_MHz": 0.43, "axial_b_MHz": {"HSE06": -0.75, "DD-PBE0": -0.75, "r²SCAN": -0.83, "PBEsol": -0.82}, "principal_values_in_HSE06_MHz": [-2.34, -0.23, 0.04], "axis_of_b_in_HSE06": "-0.45 -0.23 0.87", "quadrupole_coupling_eQVzz/h_MHz": {"HSE06": 1.28, "DD-PBE0": 1.3, "r²SCAN": 1.27, "PBEsol": 1.32}, "η_in_HSE06": 0.89}], "agreement_between_methods": {"about": "Each is against HSE06. The overlap is 1 − Σ|s − s′|/Σ(|s| + |s′|) over all atoms, and is 1 where their spins are the same. The counts and the mean are over the shells above that have a principal value of 5 MHz or more in HSE06, and the mean is of the changes' sizes, in the principal value whose axis lies nearest to that of HSE06's largest. DD-PBE0 has nearly HSE06's share of exact exchange in this host, so their agreement is little test.", "DD-PBE0": {"overlap_of_the_atoms'_spins": 1.0, "shells_with_the_same_sign_of_a": "4 of 4", "same_strongest_shell": true, "mean_change_in_the_largest_principal_value_percent": 1}, "r²SCAN": {"overlap_of_the_atoms'_spins": 0.97, "shells_with_the_same_sign_of_a": "4 of 4", "same_strongest_shell": false, "mean_change_in_the_largest_principal_value_percent": 16}, "PBEsol": {"overlap_of_the_atoms'_spins": 0.93, "shells_with_the_same_sign_of_a": "4 of 4", "same_strongest_shell": false, "mean_change_in_the_largest_principal_value_percent": 14}}, "host_crystal": {"space_group": "P-3m1", "primitive_cell_Å": ["3.9352 0.0000 0.0000", "-1.9676 3.4080 0.0000", "0.0000 0.0000 6.1270"], "supercell_matrix": [[2, 4, 0], [2, -2, 0], [-1, -2, -2]], "nearest_image_Å": 13.6}, "run_times": ["a rough start in PBEsol or PBEsol+U, an HSE06 relaxation, and the couplings in HSE06 and then in the three other methods, in VASP (120 atoms): 30,492 s on 16 vCPUs (Intel Xeon)."]}